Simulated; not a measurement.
{"formula": "CaSc2O4", "space_group": "Pnma", "property": "shifts of the vibrations at Γ with pressure", "method": {"name": "harmonic modes at Γ, from force constants by perturbation theory in r²SCAN, in cells with 2% less and more volume, with the shape and atoms relaxed", "program": "The DFT code, with our own scripts for the modes and their slopes", "known_error": "In our tests on 14 insulators without moments, half of 62 measured slopes, all under 10 cm⁻¹ per GPa, were met within 0.4, and nine in ten within 1.1."}, "notes": ["A Grüneisen parameter is −d ln ν/d ln V, and a slope is that times the frequency over the bulk modulus, both at zero pressure and 0 K.", "In our tests, two codes' Grüneisen parameters differed by up to 0.15 for lines above 170 cm⁻¹, and mostly by up to 0.4 for those from 90 to 150, and none under 90 was compared. For a line near 90 cm⁻¹ that pressure softens fast, they were −5.9 and −4.4.", "Polar modes are taken at their transverse frequencies.", "The remaining notes are on the crystal's structure and ground state.", "The gap in r²SCAN is typically 20 to 30% too narrow, by our tests."], "structure": {"cell": {"a": 9.44, "b": 3.138, "c": 11.095}, "sites": [["Ca", "4c", 0.2443, 0.25, 0.1527], ["Sc", "4c", 0.0701, 0.25, 0.3876], ["Sc", "4c", 0.0802, 0.25, 0.893], ["O", "4c", 0.08, 0.25, 0.5756], ["O", "4c", 0.2923, 0.25, 0.8281], ["O", "4c", 0.3765, 0.25, 0.524], ["O", "4c", 0.4781, 0.25, 0.284]], "relaxed_in": "r²SCAN", "starting_structure": "a measured one from the Crystallography Open Database"}, "values": {"highest_mode_slope_cm-1_per_GPa": 4.5, "highest_mode_gruneisen_parameter": 1.02, "least_gruneisen_parameter_of_modes_from_50_cm-1": -0.1, "modes": [{"frequency_cm-1": 106, "symmetry": "B3u", "allowed_in": "infrared", "gruneisen_parameter": 2.5, "slope_cm-1_per_GPa": 1.7, "kinetic_energy_and_motion": "O 49%, Sc 41%"}, {"frequency_cm-1": 108, "symmetry": "Au", "allowed_in": "neither Raman nor infrared", "gruneisen_parameter": 2.6, "slope_cm-1_per_GPa": 1.8, "kinetic_energy_and_motion": "Sc 68%, O 19%"}, {"frequency_cm-1": 117, "symmetry": "Ag", "allowed_in": "Raman", "gruneisen_parameter": -0.1, "slope_cm-1_per_GPa": -0.1, "kinetic_energy_and_motion": "Sc 52%, O 33%"}, {"frequency_cm-1": 124, "symmetry": "B1u", "allowed_in": "infrared", "gruneisen_parameter": 1.6, "slope_cm-1_per_GPa": 1.2, "kinetic_energy_and_motion": "Sc 41%, Ca 37%, O 22%"}, {"frequency_cm-1": 127, "symmetry": "Au", "allowed_in": "neither Raman nor infrared", "gruneisen_parameter": 1.7, "slope_cm-1_per_GPa": 1.4, "kinetic_energy_and_motion": "Sc 55%, O 25%, Ca 20%"}, {"frequency_cm-1": 131, "symmetry": "B1g", "allowed_in": "Raman", "gruneisen_parameter": 3.1, "slope_cm-1_per_GPa": 2.6, "kinetic_energy_and_motion": "Ca 72%, Sc 19%"}, {"frequency_cm-1": 137, "symmetry": "B2u", "allowed_in": "infrared", "gruneisen_parameter": 3.2, "slope_cm-1_per_GPa": 2.8, "kinetic_energy_and_motion": "Sc 60%, Ca 31%"}, {"frequency_cm-1": 144, "symmetry": "B3g", "allowed_in": "Raman", "gruneisen_parameter": 3.1, "slope_cm-1_per_GPa": 2.9, "kinetic_energy_and_motion": "Ca 93%"}, {"frequency_cm-1": 151, "symmetry": "B1g", "allowed_in": "Raman", "gruneisen_parameter": 2.1, "slope_cm-1_per_GPa": 2.0, "kinetic_energy_and_motion": "Sc 77%"}, {"frequency_cm-1": 153, "symmetry": "Au", "allowed_in": "neither Raman nor infrared", "gruneisen_parameter": 2.6, "slope_cm-1_per_GPa": 2.6, "kinetic_energy_and_motion": "Ca 63%, Sc 32%"}, {"frequency_cm-1": 154, "symmetry": "B3u", "allowed_in": "infrared", "gruneisen_parameter": 1.2, "slope_cm-1_per_GPa": 1.1, "kinetic_energy_and_motion": "Ca 39%, Sc 38%, O 23%"}, {"frequency_cm-1": 162, "symmetry": "B3g", "allowed_in": "Raman", "gruneisen_parameter": 1.6, "slope_cm-1_per_GPa": 1.6, "kinetic_energy_and_motion": "Sc 87%"}, {"frequency_cm-1": 169, "symmetry": "B2g", "allowed_in": "Raman", "gruneisen_parameter": 1.1, "slope_cm-1_per_GPa": 1.2, "kinetic_energy_and_motion": "Sc 49%, Ca 44%"}, {"frequency_cm-1": 172, "symmetry": "B2u", "allowed_in": "infrared", "gruneisen_parameter": 2.06, "slope_cm-1_per_GPa": 2.2, "kinetic_energy_and_motion": "Sc 50%, Ca 43%"}, {"frequency_cm-1": 174, "symmetry": "Ag", "allowed_in": "Raman", "gruneisen_parameter": 2.88, "slope_cm-1_per_GPa": 3.2, "kinetic_energy_and_motion": "Ca 76%, O 15%"}, {"frequency_cm-1": 180, "symmetry": "B1u", "allowed_in": "infrared", "gruneisen_parameter": 2.14, "slope_cm-1_per_GPa": 2.5, "kinetic_energy_and_motion": "Sc 51%, O 33%, Ca 17%"}, {"frequency_cm-1": 184, "symmetry": "B3g", "allowed_in": "Raman", "gruneisen_parameter": 1.65, "slope_cm-1_per_GPa": 1.9, "kinetic_energy_and_motion": "Sc 88%"}, {"frequency_cm-1": 188, "symmetry": "B2g", "allowed_in": "Raman", "gruneisen_parameter": 2.19, "slope_cm-1_per_GPa": 2.6, "kinetic_energy_and_motion": "O 76%, Sc 19%"}, {"frequency_cm-1": 193, "symmetry": "Ag", "allowed_in": "Raman", "gruneisen_parameter": 2.45, "slope_cm-1_per_GPa": 3.0, "kinetic_energy_and_motion": "Ca 63%, O 22%"}, {"frequency_cm-1": 196, "symmetry": "B1g", "allowed_in": "Raman", "gruneisen_parameter": 1.51, "slope_cm-1_per_GPa": 1.9, "kinetic_energy_and_motion": "Sc 81%"}, {"frequency_cm-1": 207, "symmetry": "B2g", "allowed_in": "Raman", "gruneisen_parameter": 1.54, "slope_cm-1_per_GPa": 2.0, "kinetic_energy_and_motion": "Ca 62%, Sc 29%"}, {"frequency_cm-1": 213, "symmetry": "B3u", "allowed_in": "infrared", "gruneisen_parameter": 2.59, "slope_cm-1_per_GPa": 3.5, "kinetic_energy_and_motion": "Ca 42%, Sc 29%, O 29%"}, {"frequency_cm-1": 222, "symmetry": "B1u", "allowed_in": "infrared", "gruneisen_parameter": 1.53, "slope_cm-1_per_GPa": 2.2, "kinetic_energy_and_motion": "Sc 45%, O 37%, Ca 18%"}, {"frequency_cm-1": 236, "symmetry": "B3u", "allowed_in": "infrared", "gruneisen_parameter": 2.52, "slope_cm-1_per_GPa": 3.8, "kinetic_energy_and_motion": "O 39%, Ca 31%, Sc 30%"}, {"frequency_cm-1": 241, "symmetry": "Ag", "allowed_in": "Raman", "gruneisen_parameter": 1.2, "slope_cm-1_per_GPa": 1.9, "kinetic_energy_and_motion": "Sc 57%, O 38%"}, {"frequency_cm-1": 253, "symmetry": "B1u", "allowed_in": "infrared", "gruneisen_parameter": 2.07, "slope_cm-1_per_GPa": 3.3, "kinetic_energy_and_motion": "O 68%, Ca 25%"}, {"frequency_cm-1": 266, "symmetry": "B1u", "allowed_in": "infrared", "gruneisen_parameter": 1.79, "slope_cm-1_per_GPa": 3.0, "kinetic_energy_and_motion": "Ca 35%, Sc 33%, O 32%"}, {"frequency_cm-1": 266, "symmetry": "B2g", "allowed_in": "Raman", "gruneisen_parameter": 1.39, "slope_cm-1_per_GPa": 2.4, "kinetic_energy_and_motion": "Sc 46%, O 41%"}, {"frequency_cm-1": 278, "symmetry": "Ag", "allowed_in": "Raman", "gruneisen_parameter": 1.92, "slope_cm-1_per_GPa": 3.4, "kinetic_energy_and_motion": "O 77%"}, {"frequency_cm-1": 293, "symmetry": "B1u", "allowed_in": "infrared", "gruneisen_parameter": 2.2, "slope_cm-1_per_GPa": 4.1, "kinetic_energy_and_motion": "O 54%, Ca 29%, Sc 17%"}, {"frequency_cm-1": 294, "symmetry": "B2g", "allowed_in": "Raman", "gruneisen_parameter": 1.39, "slope_cm-1_per_GPa": 2.6, "kinetic_energy_and_motion": "Sc 41%, Ca 39%, O 21%"}, {"frequency_cm-1": 294, "symmetry": "B3u", "allowed_in": "infrared", "gruneisen_parameter": 1.71, "slope_cm-1_per_GPa": 3.2, "kinetic_energy_and_motion": "O 51%, Sc 31%, Ca 18%"}, {"frequency_cm-1": 303, "symmetry": "Au", "allowed_in": "neither Raman nor infrared", "gruneisen_parameter": 2.56, "slope_cm-1_per_GPa": 5.0, "kinetic_energy_and_motion": "O 79%, Sc 21%; stretches Sc–O"}, {"frequency_cm-1": 303, "symmetry": "B2u", "allowed_in": "infrared", "gruneisen_parameter": 2.88, "slope_cm-1_per_GPa": 5.6, "kinetic_energy_and_motion": "O 70%, Sc 25%; stretches Sc–O"}, {"frequency_cm-1": 305, "symmetry": "Ag", "allowed_in": "Raman", "gruneisen_parameter": 1.47, "slope_cm-1_per_GPa": 2.9, "kinetic_energy_and_motion": "Sc 87%"}, {"frequency_cm-1": 308, "symmetry": "B2g", "allowed_in": "Raman", "gruneisen_parameter": 1.53, "slope_cm-1_per_GPa": 3.0, "kinetic_energy_and_motion": "O 41%, Sc 35%, Ca 24%"}, {"frequency_cm-1": 313, "symmetry": "B2u", "allowed_in": "infrared", "gruneisen_parameter": 2.22, "slope_cm-1_per_GPa": 4.4, "kinetic_energy_and_motion": "O 89%; stretches Sc–O"}, {"frequency_cm-1": 314, "symmetry": "Au", "allowed_in": "neither Raman nor infrared", "gruneisen_parameter": 2.53, "slope_cm-1_per_GPa": 5.1, "kinetic_energy_and_motion": "O 82%, Sc 16%; stretches Sc–O"}, {"frequency_cm-1": 314, "symmetry": "B3u", "allowed_in": "infrared", "gruneisen_parameter": 1.72, "slope_cm-1_per_GPa": 3.5, "kinetic_energy_and_motion": "O 50%, Sc 28%, Ca 22%"}, {"frequency_cm-1": 322, "symmetry": "B1g", "allowed_in": "Raman", "gruneisen_parameter": 2.63, "slope_cm-1_per_GPa": 5.4, "kinetic_energy_and_motion": "O 86%; stretches Sc–O"}, {"frequency_cm-1": 327, "symmetry": "B3g", "allowed_in": "Raman", "gruneisen_parameter": 2.61, "slope_cm-1_per_GPa": 5.5, "kinetic_energy_and_motion": "O 91%; stretches Sc–O"}, {"frequency_cm-1": 352, "symmetry": "B1u", "allowed_in": "infrared", "gruneisen_parameter": 1.92, "slope_cm-1_per_GPa": 4.3, "kinetic_energy_and_motion": "O 53%, Sc 44%; stretches Sc–O"}, {"frequency_cm-1": 352, "symmetry": "B3u", "allowed_in": "infrared", "gruneisen_parameter": 1.24, "slope_cm-1_per_GPa": 2.8, "kinetic_energy_and_motion": "O 68%, Sc 30%; stretches Sc–O"}, {"frequency_cm-1": 356, "symmetry": "Au", "allowed_in": "neither Raman nor infrared", "gruneisen_parameter": 2.09, "slope_cm-1_per_GPa": 4.8, "kinetic_energy_and_motion": "O 98%; stretches Sc–O"}, {"frequency_cm-1": 357, "symmetry": "B2u", "allowed_in": "infrared", "gruneisen_parameter": 2.05, "slope_cm-1_per_GPa": 4.7, "kinetic_energy_and_motion": "O 99%; stretches Sc–O"}, {"frequency_cm-1": 360, "symmetry": "B2g", "allowed_in": "Raman", "gruneisen_parameter": 1.15, "slope_cm-1_per_GPa": 2.6, "kinetic_energy_and_motion": "Sc 54%, O 45%"}, {"frequency_cm-1": 364, "symmetry": "B3g", "allowed_in": "Raman", "gruneisen_parameter": 1.64, "slope_cm-1_per_GPa": 3.8, "kinetic_energy_and_motion": "O 97%; stretches Sc–O"}, {"frequency_cm-1": 366, "symmetry": "B1g", "allowed_in": "Raman", "gruneisen_parameter": 1.67, "slope_cm-1_per_GPa": 3.9, "kinetic_energy_and_motion": "O 98%; stretches Sc–O"}, {"frequency_cm-1": 367, "symmetry": "B3u", "allowed_in": "infrared", "gruneisen_parameter": 1.75, "slope_cm-1_per_GPa": 4.1, "kinetic_energy_and_motion": "O 52%, Sc 42%"}, {"frequency_cm-1": 368, "symmetry": "Ag", "allowed_in": "Raman", "gruneisen_parameter": 1.29, "slope_cm-1_per_GPa": 3.0, "kinetic_energy_and_motion": "O 60%, Sc 27%"}, {"frequency_cm-1": 378, "symmetry": "Ag", "allowed_in": "Raman", "gruneisen_parameter": 1.67, "slope_cm-1_per_GPa": 4.0, "kinetic_energy_and_motion": "O 67%, Sc 32%; stretches Sc–O"}, {"frequency_cm-1": 380, "symmetry": "B2g", "allowed_in": "Raman", "gruneisen_parameter": 1.6, "slope_cm-1_per_GPa": 3.9, "kinetic_energy_and_motion": "O 87%; stretches Sc–O"}, {"frequency_cm-1": 384, "symmetry": "B1u", "allowed_in": "infrared", "gruneisen_parameter": 1.04, "slope_cm-1_per_GPa": 2.5, "kinetic_energy_and_motion": "O 47%, Sc 44%; stretches Sc–O"}, {"frequency_cm-1": 388, "symmetry": "B3g", "allowed_in": "Raman", "gruneisen_parameter": 1.53, "slope_cm-1_per_GPa": 3.8, "kinetic_energy_and_motion": "O 98%; stretches Sc–O"}, {"frequency_cm-1": 390, "symmetry": "B1g", "allowed_in": "Raman", "gruneisen_parameter": 1.5, "slope_cm-1_per_GPa": 3.7, "kinetic_energy_and_motion": "O 99%; stretches Sc–O"}, {"frequency_cm-1": 404, "symmetry": "B2g", "allowed_in": "Raman", "gruneisen_parameter": 1.43, "slope_cm-1_per_GPa": 3.7, "kinetic_energy_and_motion": "O 57%, Sc 43%; stretches Sc–O"}, {"frequency_cm-1": 418, "symmetry": "B3u", "allowed_in": "infrared", "gruneisen_parameter": 1.24, "slope_cm-1_per_GPa": 3.3, "kinetic_energy_and_motion": "O 66%, Sc 29%; stretches Sc–O"}, {"frequency_cm-1": 427, "symmetry": "Ag", "allowed_in": "Raman", "gruneisen_parameter": 1.24, "slope_cm-1_per_GPa": 3.4, "kinetic_energy_and_motion": "O 69%, Sc 28%; stretches Sc–O"}, {"frequency_cm-1": 432, "symmetry": "B1u", "allowed_in": "infrared", "gruneisen_parameter": 1.8, "slope_cm-1_per_GPa": 5.0, "kinetic_energy_and_motion": "O 82%, Sc 18%; stretches Sc–O"}, {"frequency_cm-1": 443, "symmetry": "B3g", "allowed_in": "Raman", "gruneisen_parameter": 1.49, "slope_cm-1_per_GPa": 4.2, "kinetic_energy_and_motion": "O 91%; stretches Sc–O"}, {"frequency_cm-1": 443, "symmetry": "Au", "allowed_in": "neither Raman nor infrared", "gruneisen_parameter": 1.47, "slope_cm-1_per_GPa": 4.2, "kinetic_energy_and_motion": "O 93%; stretches Sc–O"}, {"frequency_cm-1": 444, "symmetry": "Ag", "allowed_in": "Raman", "gruneisen_parameter": 1.04, "slope_cm-1_per_GPa": 3.0, "kinetic_energy_and_motion": "O 82%"}, {"frequency_cm-1": 444, "symmetry": "B1g", "allowed_in": "Raman", "gruneisen_parameter": 1.49, "slope_cm-1_per_GPa": 4.2, "kinetic_energy_and_motion": "O 91%; stretches Sc–O"}, {"frequency_cm-1": 445, "symmetry": "B2u", "allowed_in": "infrared", "gruneisen_parameter": 1.48, "slope_cm-1_per_GPa": 4.2, "kinetic_energy_and_motion": "O 93%; stretches Sc–O"}, {"frequency_cm-1": 453, "symmetry": "B1u", "allowed_in": "infrared", "gruneisen_parameter": 1.11, "slope_cm-1_per_GPa": 3.2, "kinetic_energy_and_motion": "O 89%; stretches Sc–O"}, {"frequency_cm-1": 470, "symmetry": "Ag", "allowed_in": "Raman", "gruneisen_parameter": 1.35, "slope_cm-1_per_GPa": 4.1, "kinetic_energy_and_motion": "O 64%, Sc 33%; stretches Sc–O"}, {"frequency_cm-1": 471, "symmetry": "B2g", "allowed_in": "Raman", "gruneisen_parameter": 0.7, "slope_cm-1_per_GPa": 2.1, "kinetic_energy_and_motion": "O 75%, Sc 25%"}, {"frequency_cm-1": 472, "symmetry": "B3u", "allowed_in": "infrared", "gruneisen_parameter": 1.5, "slope_cm-1_per_GPa": 4.5, "kinetic_energy_and_motion": "O 97%; stretches Sc–O"}, {"frequency_cm-1": 496, "symmetry": "B2g", "allowed_in": "Raman", "gruneisen_parameter": 1.01, "slope_cm-1_per_GPa": 3.2, "kinetic_energy_and_motion": "O 95%"}, {"frequency_cm-1": 503, "symmetry": "Ag", "allowed_in": "Raman", "gruneisen_parameter": 0.88, "slope_cm-1_per_GPa": 2.8, "kinetic_energy_and_motion": "O 72%, Sc 24%; stretches Sc–O"}, {"frequency_cm-1": 545, "symmetry": "Ag", "allowed_in": "Raman", "gruneisen_parameter": 1.03, "slope_cm-1_per_GPa": 3.6, "kinetic_energy_and_motion": "O 98%"}, {"frequency_cm-1": 563, "symmetry": "B1u", "allowed_in": "infrared", "gruneisen_parameter": 0.96, "slope_cm-1_per_GPa": 3.5, "kinetic_energy_and_motion": "O 85%; stretches Sc–O"}, {"frequency_cm-1": 563, "symmetry": "B3u", "allowed_in": "infrared", "gruneisen_parameter": 0.87, "slope_cm-1_per_GPa": 3.1, "kinetic_energy_and_motion": "O 74%, Sc 24%; stretches Sc–O"}, {"frequency_cm-1": 571, "symmetry": "B2g", "allowed_in": "Raman", "gruneisen_parameter": 1.11, "slope_cm-1_per_GPa": 4.0, "kinetic_energy_and_motion": "O 77%, Sc 22%; stretches Sc–O"}, {"frequency_cm-1": 612, "symmetry": "B1u", "allowed_in": "infrared", "gruneisen_parameter": 0.9, "slope_cm-1_per_GPa": 3.5, "kinetic_energy_and_motion": "O 82%, Sc 15%; stretches Sc–O"}, {"frequency_cm-1": 621, "symmetry": "B2g", "allowed_in": "Raman", "gruneisen_parameter": 1.15, "slope_cm-1_per_GPa": 4.6, "kinetic_energy_and_motion": "O 84%; stretches Sc–O"}, {"frequency_cm-1": 630, "symmetry": "B3u", "allowed_in": "infrared", "gruneisen_parameter": 1.04, "slope_cm-1_per_GPa": 4.2, "kinetic_energy_and_motion": "O 92%; stretches Sc–O"}, {"frequency_cm-1": 657, "symmetry": "B3u", "allowed_in": "infrared", "gruneisen_parameter": 0.91, "slope_cm-1_per_GPa": 3.8, "kinetic_energy_and_motion": "O 77%, Sc 21%; stretches Sc–O"}, {"frequency_cm-1": 669, "symmetry": "B1u", "allowed_in": "infrared", "gruneisen_parameter": 0.98, "slope_cm-1_per_GPa": 4.2, "kinetic_energy_and_motion": "O 84%, Sc 16%; stretches Sc–O"}, {"frequency_cm-1": 671, "symmetry": "Ag", "allowed_in": "Raman", "gruneisen_parameter": 1.09, "slope_cm-1_per_GPa": 4.7, "kinetic_energy_and_motion": "O 90%; stretches Sc–O"}, {"frequency_cm-1": 692, "symmetry": "B2g", "allowed_in": "Raman", "gruneisen_parameter": 1.02, "slope_cm-1_per_GPa": 4.5, "kinetic_energy_and_motion": "O 84%; stretches Sc–O"}], "bulk_modulus_GPa": 156, "percent_change_of_axes_for_1_percent_of_volume": {"a": 0.44, "b": 0.27, "c": 0.29}}, "ground_state": {"method": "r²SCAN", "program": "dft", "energy_above_hull_meV_per_atom": 0, "magnetic_order": "none"}, "notes_on_the_results": {"notes": ["A separate calculation of its harmonic spectrum, by frozen waves, found no imaginary mode at its own wavevectors."]}, "run_times": {"this_property": ["r²SCAN relaxation in a fixed cell, 6 runs (28 atoms, 120 k-points): from 23 s (3 steps) to 38 s (5 steps) on 16 vCPUs (AMD EPYC), summing to 3.0 min.", "r²SCAN DFPT Γ-point phonons with their ground state, 3 runs (28 atoms, 32 k-points): 60 to 71 s each on 16 vCPUs (AMD EPYC), summing to 3.2 min.", "Together these used 99 vCPU-minutes."]}}